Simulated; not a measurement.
{"formula": "MgAl2Se4", "space_group": "I-42m", "property": "relaxed structure and formation energy", "method": {"name": "r²SCAN+rVV10", "program": "dft"}, "notes": ["A learned potential took the relaxation's first steps, and DFT finished it. No distortion of lower symmetry was looked for, except any that an order of spins or orbitals brings, so the crystal may be unstable against one.", "The hull is built from a list of measured and predicted phases of these elements, in the same method. Most of those were relaxed by a learned potential and then loosely by DFT, which in a few left the potential's cell as it was.", "The formation energy is relative to hcp Mg, fcc Al and trigonal Se.", "The gap in r²SCAN+rVV10 is typically 20 to 30% too narrow, by our tests."], "caution": "Some of these results are doubtful; see the notes after them.", "values": {"formation_energy_eV_per_atom": -1.134, "energy_above_hull_meV_per_atom": 18, "cohesive_energy_eV_per_atom": 4.01, "band_gap_eV": 2.7, "gap_is_direct": false, "least_direct_gap_eV": 2.78, "density_g_per_cm3": 3.76, "volume_Å3_per_atom": 24.86, "magnetic_order": "none", "dimensions_of_bonding": 3, "is_polar": false, "nearest_neighbours_Å": {"Al–Se": 2.41, "Mg–Se": 2.56}, "neighbours": {"Mg": "4 Se at 2.56 Å [MgSe₄ tetrahedron]", "Al": "4 Se at 2.41 Å [AlSe₄ tetrahedron]", "Se": "2 Al at 2.41 Å and 1 Mg at 2.56 Å"}, "shortest_distances_of_other_pairs_Å": {"Al–Al": 3.85}, "lowest_mixture_of_other_formulas": [{"formula": "Al2Se3", "space_group": "Pnma", "share_of_atoms": 0.714, "formation_energy_eV_per_atom": -0.996, "structure_is_by_analogy": true}, {"formula": "MgSe", "space_group": "Fm-3m", "share_of_atoms": 0.286, "formation_energy_eV_per_atom": -1.473, "structure_is_from": "the Materials Project"}], "energy_above_that_mixture_meV_per_atom": -2}, "structure": {"cell": {"a": 5.442, "c": 11.75}, "sites": [["Mg", "2a", 0, 0, 0], ["Al", "4d", 0, 0.5, 0.25], ["Se", "8i", 0.231, 0.231, 0.3725]], "relaxed_in": "r²SCAN+rVV10", "before_relaxation": {"source": "a calculated one from the Alexandria database", "space_group": "I-42m", "cell": {"a": 5.501, "c": 11.991}, "sites": [["Mg", "2a", 0, 0, 0], ["Al", "4d", 0, 0.5, 0.25], ["Se", "8i", 0.2319, 0.2319, 0.3715]]}}, "notes_on_the_results": {"notes": ["Through its 4 Se, Mg shares corners with 8 Al. Through its 4 Se, Al shares corners with 4 Mg and 4 Al (Al–Se–Al 106°).", "The crystal lies 18 meV per atom above another structure of this formula, one built by analogy with a form of ZnAl₂Se₄, in space group I-4. That structure has a formation energy of −1.151 eV per atom and 25.0 Å³ per atom, and is listed with 7 atoms in its primitive cell. On its own mesh of k-points, that structure's gap is 3.4 eV in r²SCAN+rVV10.", "The Al₂Se₃ in the mixture lies 5 meV per atom below a measured form, which is in space group Cc (COD 2310488).", "No moments survive from a start with parallel spins.", "The band gap is indirect, from a point near k = (0.33, 0.33, 0) to Γ. The least direct gap lies at Γ. Here k is in the reciprocal axes of the conventional cell."], "on_the_method": {"known_error": "On compounds with a large volume per atom in our tests, it missed measured formation enthalpies by 0.06 eV per atom and volumes by 1.7% on average. Its competing phases and elements may have used any of our builds. Put on one zero, their energies agreed within 0.13 meV per atom in nine of ten, but about one magnetic run in fifty ended in another state."}}, "run_times": {"relaxation_and_ground_state": ["The learned potential PET-MAD, first guess at the structure, which DFT may not use (7 atoms): 9 s on 4 vCPUs (AMD EPYC).", "r²SCAN+rVV10 single point, 2 runs (7 atoms): 7 s (75 k-points, spin-polarised) and 9 s (245 k-points) on 4 vCPUs (AMD EPYC).", "r²SCAN+rVV10 relaxation (7 atoms, 75 k-points, 5 steps): 5 s on 4 vCPUs (AMD EPYC).", "r²SCAN+rVV10 single point with band energies, 2 runs (7 atoms, 75 k-points): 5 s (bands at 17 k-points) and 10 s (bands at 39 k-points) on 4 vCPUs (AMD EPYC).", "Together these used 3.0 vCPU-minutes."]}}